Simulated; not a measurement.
{"formula": "Zn2GeF6", "space_group": "P-31m", "property": "a calculation that gave no result", "of": {"calculation": "band gap's change with temperature"}, "method": {"name": "the non-adiabatic theory of Allen, Heine and Cardona, with r²SCAN's electrons and harmonic phonons from displaced atoms in a supercell", "program": "VASP 6.6.1, and our DFT code for the ground state and the response to a field"}, "notes": ["The remaining notes are on the crystal's structure and ground state.", "The gap of a halide in r²SCAN is typically 25 to 35% too narrow, by our tests."], "structure": {"cell": {"a": 5.279, "c": 4.768}, "sites": [["Zn", "2c", "1/3", "2/3", 0], ["Ge", "1b", 0, 0, 0.5], ["F", "6k", 0.351, 0, 0.2282]], "relaxed_in": "r²SCAN", "starting_structure": "a calculated one from the Alexandria database"}, "ground_state": {"method": "r²SCAN", "program": "our DFT code", "energy_above_hull_meV_per_atom": 108, "magnetic_order": "none"}, "notes_on_the_results": {"notes": ["In r²SCAN it has an imaginary phonon, of 8i meV, away from Γ, so there are no harmonic vibrations to average over. So soft a mode depends on the functional and the meshes, and needn't mean that the crystal distorts. That phonon's wave vector is (0.667, −0.333, 0.5), in the reciprocal axes of the cell that is given."]}, "run_times": {"this_calculation": ["Our DFT code, r²SCAN single point (9 atoms, 96 k-points): 7 s on 4 vCPUs (Intel Xeon).", "Our DFT code, r²SCAN DFPT permittivity and Born charges with their ground state (9 atoms, 96 k-points, further k-points of its own for the field's response): 14 s on 4 vCPUs (AMD EPYC).", "The learned potential PET-OMAD, relaxation, and quasi-harmonic phonons in supercells (9-atom unit cell): 3.3 min on 4 vCPUs (AMD EPYC).", "The learned potential PET-MAD, relaxation, and quasi-harmonic phonons in supercells (9-atom unit cell): 3.5 min on 4 vCPUs (AMD EPYC)."]}}